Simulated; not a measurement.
{"film": "NiAl", "face": "NiAl(110)", "precursor": "Ni(acac)2", "co_reactants": ["AlH(CH3)2"], "abbreviations": {"Hacac": "acetylacetone (enol), C5H8O2", "acac": "acetylacetonate, C5H7O2"}, "about": "A calculated cycle of thermal atomic layer deposition (ALD), in growth on one face of the film itself, so it says nothing of nucleation on another material. Its values are calculated, and use a measurement only where they say so. The precursor and the process may never have been tried, and volatility wasn't calculated. * marks an adsorbed species, (g) a gas and (s) a solid. Formulas show which atoms are joined, and no multiple bonds.", "caveat": "In rev-vdW-DF2's tests of this slab with Cl, CO and an adatom, a finer k-mesh than the energies' moved an energy of adsorption by up to 0.02 eV (1.2%), a wider cell (where the site was the same) by 0.01 eV (1.1%), and more held layers by 0.04 eV (2.9%), where the percentages are of those energies' mean size.", "series": ["Thermal ALD on NiAl(110) with AlH(CH3)2, in which the metal's precursor changes", "Thermal ALD on NiAl(110) from Ni(acac)2, in which the co-reactant changes", "Thermal ALD from Ni(acac)2 and AlH(CH3)2, in which the film or its face changes"], "conditions": "Ni(acac)2 at 10 Pa for 2 s, then AlH(CH3)2 at 100 Pa for 10 s, each followed by 5 s in vacuum. Single AlH(CH3)2 units are in equilibrium with larger molecules, which are taken to land as such units with no barrier.", "method": {"slab": "The slab was cut from the crystal at rev-vdW-DF2's lattice (a = 2.881 Å), and is 6.2 Å thick, with its lowest 50% of atoms held and Al and Ni outermost. In rev-vdW-DF2 it had the lowest surface energy of 8 endings of 5 low-index faces that aren't polar, each in its smallest cell, at chemical potentials midway between those of the film's equilibria with its two neighbouring solids.", "dft": "Plane-wave PAW DFT in our DFT code. Each adsorbed fragment and each step was calculated alone on a slab about 11 to 14 Å wide. Learned potentials proposed poses and paths, and rev-vdW-DF2 gave the structures and the adsorbates' harmonic vibrations. r²SCAN+rVV10, optB88-vdW and RPBE are single points on those. optB88-vdW is close kin to rev-vdW-DF2, so their agreement shows little. RPBE has no dispersion, and can leave a molecule unbound on those structures, which acts as a false barrier to its landing, so its kinetics means little for bulky precursors.", "network": "The steps were listed by rule: the loss of each ligand, the scissions of small fragments, chosen transfers of H and of ligands, and the ways to volatile products. A step outside that list may be faster. A metal complex or silane that any of our cycles doses is taken only in the pose in which it lands, even where a step makes it on the face. Some have a form that is lower by 0.2 to about 2 eV, so such a step can be far too slow. A larger ligand breaks down only by the one or two routes that a rough search with the learned potential PET-MAD found easiest, and takes H in one order. That choice matters: for one Ru precursor, adding other cycles' carbon fragments cut the growth 7 to 600 times, and the precursor's own deposition thousands of times. The co-reactant by itself runs on all this cycle's steps, which depend on the precursor's ligands, so its own deposit, and whether growth counts as self-limited, can differ greatly between cycles on one face.", "rates": "Harmonic transition-state theory, on the adsorbates' own modes less a saddle's lowest, with those under 50 cm⁻¹ raised to that, and ideal gases with their full entropy. There's no tunnelling, and equivalent paths count once. Diffusion and a molecule's landing in its adsorbed state are assumed to have no barrier. An atom joins or leaves a solid, with no barrier, as a bare adatom. On a flat face a lone one usually lies well above the solid, so the last ligand may leave more easily at a real step or island. A metal atom can also do so with one of the face's O, as at a kink, and in a further run with one halogen. Either can give etching, which may or may not be real. Where DFT's layers of a compound film's own elements, or of Al or Zn, gather into islands, atoms also pass straight between those and the solids, which can speed etching as well as growth, though a step's values are a lone adatom's. Other atoms first have to leave theirs.", "simulation": "Our own mean-field rate equations, with 15 sites a nm² and nothing fitted to measurements, ran from the clean face for up to 100 cycles. Residues can go on building up for thousands, so even a growth that isn't marked as still changing may later fall, or stop. By-products never return, one with a metal, Si or B but no C or H leaves no faster than its vapour pressure in that functional allows (where it isn't also a reactant, and the calculated solids and 100 Pa of O2 can make it up; RPBE's is often many powers of ten above the others', and can give false etching), and the face keeps its structure. In a cycle, residues stay on top and block the face, and a solid that their chemical potentials favour is only noted. The precursor was also run by itself, on the steps that all its cycles on this face share, and once more with its metal's carbides, nitrides, oxides and phosphides free to grow and one atomic layer of the film within reach. Any carbon of its own can also become graphite, with no barrier, in a third such run, and in no other. In those three its own O, and its N except on a nitride, are crowded as its other fragments are. No other solid has a surface of its own, so the model can miss the growth of an oxide that ends a real window. The cycles ended sooner only where they repeated exactly, or were very slow to integrate. Any others are marked as still changing if their deposit varied by over 5% plus 0.005 atoms a nm² in the last 30, unless they swing. A swing's mean can depend on the time steps. The metal and each calculated compound of the film's two elements can grow, with no barrier to nucleation or to mixing, though a bare metal atom reaches a compound only through its pure solid, and one atomic layer of the earlier film can react in each cycle, or in the whole of a reactant's run by itself. Many windows rest on that depth. Bare foreign adatoms that are under 1e-20 a site name no solid, unless the face also holds islands of them, or bare carbon chains.", "crowding": "A fragment's binding weakens as in DFT's layers of it, or of one with the same two or more atoms other than H, and steeply beyond the densest, which a small cell can make too sharp for a large ligand. Any other, and NH3, is raised by the layer's spreading pressure times its van der Waals footprint, and if it's volatile by at most its binding. Any attraction in DFT's layers is left out, unless single atoms gather into islands. A gas with a calculated vapour pressure counts as volatile above 1e-4 Pa, a sharp switch that can itself start or stop the growth. Only this cycle's own layers lend their curves, so another cycle on this face may crowd the same fragment differently. A molecule that may lie on top of the layer takes almost no room, so one that evaporates slowly can pile up past a layer. A metal complex's saddle is raised as its reactants are, and any other by the mean of its two sides. There are no hydrogen bonds between unlike species, so NH3 and H2O are hindered too much. In 5678 of our rev-vdW-DF2 calculations of a fragment or a saddle in a layer of another, made after this rule was chosen, the mean rise was 0.52 eV, and 0.80 eV by this rule, whose mean error was 0.50 eV (77% of the rises' mean size). 40% of those layers were of O, CO, Cl or F, and 75% on pure metals. A full layer can jam, since a step's products need their whole size in it, which can give a false lack of growth. Growth can be very sensitive to those sizes: making one residue 7% smaller cut one cycle's a hundredfold, and giving fragments that differ only in H their own sizes, in place of one, moved some onsets by over 200 K, in several functionals alike. The model also assumes that H crowds only H, that bare metal atoms crowd only each other, that a co-reactant's own O, N, halogen, Si, B, Al or Zn species crowd only each other (but for O beside a halide or oxide precursor), and that all the rest crowd each other. In DFT's layers those groups do crowd each other. The assumption stands in for a real layer's defects and for reactions on top of it, so the groups' amounts can add up to more than a real face holds. One further run has a single group. Where a layer was calculated in two cells, and its lone fragment binds more strongly in the wider one than in the narrower, that gain is left out, as is any smaller repulsion."}, "checks_against_measurements": ["This model missed our pass mark against published processes (70% of each outcome right, and temperatures within 50 K, better than guessing their median and 75% in order). So did an earlier version, whose cases guided its changes. It ran at its own doses, on flat faces, and is fitted to no case, but wasn't built blind to any. Growth counted, self-limited or not, at any temperature that the paper tried, unless one foreign solid stayed favoured. The figures are rev-vdW-DF2's. Its new cases are too few for a pass. Of 6 processes that grew the metal, it grew it in 3, but all of those are just old cases with one more dose. In 6 that grew an oxide or a nitride, it grew no metal, but nothing else either. For 7 precursors, its temperatures of decomposition were a mean 219 K from the published ones (42% of the absolute temperature; +162 K with its sign), or 120 K (23%; +40 K) if their carbon can become graphite, against 85 K for guessing their median. Many of the published ones are only upper bounds, and one is disputed. On the old cases, which are no test of the changes, it grew the metal in 19 of the 24 that did (RPBE in 4, and rev-vdW-DF2 in 2 if every adsorbate crowds every other), and wrongly in 3 of the 11 that didn't. It was off by 78 K (16%; +58 K) in 18 lowest reported temperatures of growth, against 47 K for guessing, and by 267 K (50%; +255 K) in 8 of decomposition, or 126 K (24%; +37 K) with graphite, against 86 K. Temperatures outside 50 to 650 °C count as those ends, and without graphite 9 of the 15 precursors didn't decompose below 650 °C. Most of the processes that grew the metal burn the ligands of Ru, Rh or Ir, and none confirms the model's growth from a chloride, or of a silicide or an aluminide.", "Against the tabulated enthalpies of 26 whole reactions of 12 precursors (halides, carbonyls and RuO₄), for each molecule of precursor, the mean absolute error was 1.57 eV (47% of the mean size) in rev-vdW-DF2, 1.59 (47%) in r²SCAN+rVV10, 1.94 (57%) in optB88-vdW and 1.76 (52%) in RPBE. Every one was too far uphill in every method, so the methods' spread doesn't show this error. VASP repeated three of them in all but RPBE, and was a further 0.05 to 0.36 eV uphill (2% to 13% of the error). In rev-vdW-DF2, 93 differences between them of over 0.3 eV (5.1 on average) were 15% off, and 95% had the right sign. So rev-vdW-DF2 missed our pass mark (0.5 eV and 15%). For 3 that burn two precursors' ligands, the mean absolute error was 5.53 eV (8.9% of the mean size) in rev-vdW-DF2, 4.46 (7.1%) in r²SCAN+rVV10, 5.67 (9.1%) in optB88-vdW and 4.88 (7.8%) in RPBE. So rev-vdW-DF2 missed our pass mark (the same).", "Against 15 barriers of small molecules on Ru, Rh, Ir and NiAl, derived from measurements (three are those of functionals that match molecular beams, one of them RPBE), the mean absolute error was 0.41 eV (46% of the mean size) in rev-vdW-DF2, 0.50 (55%) in r²SCAN+rVV10, 0.35 (39%) in optB88-vdW and 0.16 (18%) in RPBE. On average rev-vdW-DF2 put the 7 from the gas 0.56 eV (77%) too low, the 5 splittings on the surface 0.29 eV (31%) too low and the 3 recombinations 0.28 eV (22%) too high. In rev-vdW-DF2, 29 differences between them of over 0.2 eV (0.87 on average) were 58% off, and 86% had the right sign. So rev-vdW-DF2 missed our pass mark (0.2 eV and 25%, with differences under 50% off and 85% right in sign). RPBE met it. Trends between faces are barely tested. No measured case had a halogen, a precursor or a large ligand, or was on Mo or a silicide.", "Against 9 binding energies of H, O and small molecules on Ru, Rh and Ir, derived from measurements, the mean absolute error was 0.33 eV (29% of the mean size) in rev-vdW-DF2, 0.49 (43%) in r²SCAN+rVV10, 0.33 (29%) in optB88-vdW and 0.29 (25%) in RPBE. In rev-vdW-DF2, all of them were too strong. RPBE's error is mostly that of NH₃ and two alkanes, which it binds too weakly or not at all. In rev-vdW-DF2, 7 differences between them of over 0.2 eV (0.61 on average) were 25% off, and 100% had the right sign. So rev-vdW-DF2 missed our pass mark (0.2 eV and 25%, with differences under 50% off and 85% right in sign). Trends between faces are barely tested. No measured case had a halogen, a precursor or a large ligand, or was on Mo or a compound."], "this_network": {"fragments": 73, "steps": {"with a saddle": 102, "with no saddle on their lowest proposed path": 3, "with an estimated top": 1, "dropped, since a fragment of theirs falls apart by itself": 1}, "layers": 14}, "how_steps_are_given": "Each functional's list is the reaction energy and the barrier (electronic, in eV), and log10 of the rate constant per second at 200, 300 and 400 °C. All are for the bare face, and count from reactants that lie apart, so crowding changes them. A rate is the constant times each reactant's coverage, and a landing's is for one site at its dose's pressure. The bonds and the prefactor are rev-vdW-DF2's, and the prefactor goes with the electronic barrier at 300 °C. The lists of fastest steps rank only scissions, chosen transfers and desorption, and not additions or most other reverse steps, which may be faster.", "cycle": {"simulation": "rev-vdW-DF2's at 350 °C", "outcome": "the cycles deposit an excess of the co-reactant's metal, off the film's composition, with solid C favoured; the co-reactant by itself, from the clean face, goes on depositing its own metal", "its last cycle's balance for each Ni atom, to two figures, without traces but with side reactions, which an endless supply of gas can make huge": "Ni(acac)2(g) + 920 AlH(CH3)2(g) → 0.065 Ni2Al3(s) + 0.016 Ni3Al4(s) + 0.82 NiAl3(s) + 890 Al(s) + 0.34 Al(acac)(CH3)2(g) + 1.5 AlH2(acac)(g) + 19 Al(CH3)3(g) + 0.39 AlH2(CH3)(g) + 0.13 CH3CCC(CH3)O(g) + 9.5 CH2CCHCCH(g) + 15 CH3CCH(g) + 480 C2H2(g) + 0.053 CO(g) + 1500 H2(g) + 720 CH3(g) + 9.7 CH4(g)", "route": "One closed route along that cycle's net flows, for one unit of NiAl3. Others run beside it, so its net reaction needn't be the balance.", "net": {"reaction": "Ni(acac)2(g) + 5 AlH(CH3)2(g) → NiAl3(s) + 2 Al(acac)(CH3)2(g) + 5/2 H2(g) + 6 CH3(g)", "electronic energy, and free energy at 200, 300 and 400 °C with each gas at 1 bar, in eV": {"rev-vdW-DF2": [2.34, -0.17, -0.63, -1.07], "r²SCAN+rVV10": [0.99, -1.52, -1.97, -2.41], "optB88-vdW": [2.53, 0.01, -0.44, -0.88], "RPBE": [2.29, -0.22, -1.12]}, "by_other_methods": {"about": "Enthalpy at 298 K, partly from measurement. The gases and the solid's free atoms are in each method, in Gaussians, with rev-vdW-DF2's vibrations. The atoms condense by their elements' measured enthalpies of sublimation (CRC Handbook, 2000), and a compound forms from its elements in rev-vdW-DF2. It has no spin–orbit coupling, whose lowering of a heavy atom would put deposition further downhill. No rate or simulation uses it. Against the tabulated enthalpies of 12 reductions of gaseous halides and oxides by H₂, the mean absolute error was 0.46 eV (20% of the mean size) in ωB97M-V, 0.55 (23%) in ωB97M(2) and 0.35 (15%) in CCSD(T). So ωB97M-V missed our pass mark (0.5 eV and 15%). On the 26 reactions by which the slabs' methods were checked, the mean absolute error was 0.72 eV (21% of the mean size) in ωB97M-V, 0.85 (25%) in ωB97M(2) and 0.32 (9.4%) in CCSD(T). On the 3 that burn ligands, the mean absolute error was 1.68 eV (2.7% of the mean size) in ωB97M-V, 1.68 (2.7%) in ωB97M(2) and 0.32 (2.1%) in CCSD(T) (on the 1 that gave a value). No scored case had Rh or Ir. The double hybrid ωB97M(2) can break down on Ni and Co complexes: it gives 4.0 eV for Ni(CO)4 → Ni + 4 CO, over twice CCSD(T)'s 1.9. No scored case had Co.", "enthalpy_at_25_°C_eV": {"CCSD(T)": 1.83, "ωB97M-V": 1.98, "ωB97M(2)": 2.67}}}, "doses": [{"dose": "Ni(acac)2", "sum": "Ni(acac)2(g) + 4 Al(CH3)* + Al* → NiAl3(s) + 2 Al(acac)(CH3)2(g)", "steps": [{"step": "Ni(acac)2(g) → Ni(acac)2*", "rev-vdW-DF2": [-1.77, 0.0, 3.7, 3.7, 3.6], "r²SCAN+rVV10": [-2.35, 0.0, 3.7, 3.7, 3.6], "optB88-vdW": [-2.03, 0.0, 3.7, 3.7, 3.6], "RPBE": [0.06, 0.06, -2.0, -1.8, -1.6]}, {"step": "Ni(acac)2* → Ni(acac)* + acac*", "note": "Its lowest proposed path had no saddle. Any further barrier is the height of a pose on that path over the lowest one.", "rev-vdW-DF2": [-0.66, 0.27, 10.7, 11.3, 11.7], "r²SCAN+rVV10": [-0.26, 0.33, 10.1, 10.8, 11.2], "optB88-vdW": [-0.64, 0.24, 11.0, 11.5, 11.9], "RPBE": [-0.87, 0.38, 9.5, 10.3, 10.8], "log10_prefactor": 13.6}, {"step": "Ni(acac)* → Ni* + acac*", "rev-vdW-DF2": [0.27, 6.1, 7.3, 8.2], "r²SCAN+rVV10": [0.62, 1.03, 2.3, 4.2, 5.5], "optB88-vdW": [0.2, 0.6, 6.9, 7.9, 8.7], "RPBE": [0.46, 0.93, 3.3, 5.0, 6.2], "bonds_at_the_saddle": "Ni–O 2.27 Å", "log10_prefactor": 13.2}, {"step": "Al(CH3)* + acac* → Al(acac)(CH3)*", "times": "2", "note": "Its top is the highest of several saddles.", "rev-vdW-DF2": [-0.86, 0.11, 10.5, 10.6, 10.7], "r²SCAN+rVV10": [-0.86, 0.21, 9.3, 9.7, 10.0], "optB88-vdW": [-0.88, 0.1, 10.5, 10.7, 10.8], "RPBE": [-0.74, 0.37, 7.7, 8.3, 8.8], "bonds_at_the_saddle": "Al–O 2.55 Å", "log10_prefactor": 11.6}, {"step": "Al(CH3)* → Al* + CH3*", "times": "2", "rev-vdW-DF2": [1.26, 1.47, -3.4, -0.7, 1.2], "r²SCAN+rVV10": [1.33, 1.69, -5.6, -2.5, -0.4], "optB88-vdW": [1.33, 1.47, -3.3, -0.6, 1.3], "RPBE": [1.63, 1.81, -6.9, -3.6, -1.3], "bonds_at_the_saddle": "Al–C 3.02 Å", "log10_prefactor": 12.3}, {"step": "Al(acac)(CH3)* + CH3* → Al(acac)(CH3)2*", "times": "2", "note": "Its top is the highest of several saddles.", "rev-vdW-DF2": [0.05, 0.82, 1.6, 3.1, 4.1], "r²SCAN+rVV10": [0.09, 0.79, 1.9, 3.4, 4.4], "optB88-vdW": [-0.01, 0.86, 1.2, 2.7, 3.8], "RPBE": [0.76, 1.67, -7.4, -4.3, -2.2], "bonds_at_the_saddle": "Al–C 2.85 Å", "log10_prefactor": 10.3}, {"step": "Al(acac)(CH3)2* → Al(acac)(CH3)2(g)", "times": "2", "rev-vdW-DF2": [1.0, 1.0, 10.7, 12.5, 13.1], "r²SCAN+rVV10": [1.26, 1.26, 7.9, 10.2, 11.8], "optB88-vdW": [1.06, 1.06, 10.1, 12.0, 13.1], "RPBE": [-1.25, 0.0, 13.0, 13.1, 13.1], "log10_prefactor": 21.3}, {"step": "Ni* → Ni(s)", "reaction_energy_eV": {"rev-vdW-DF2": -0.96, "r²SCAN+rVV10": -1.2, "optB88-vdW": -0.92, "RPBE": -0.87}}, {"step": "1/3 Ni(s) + Al* → 1/3 NiAl3(s)", "times": "3", "reaction_energy_eV": {"rev-vdW-DF2": -0.74, "r²SCAN+rVV10": -0.82, "optB88-vdW": -0.7, "RPBE": -0.86}}]}, {"dose": "AlH(CH3)2", "sum": "5 AlH(CH3)2(g) → 4 Al(CH3)* + Al* + 5/2 H2(g) + 6 CH3(g)", "steps": [{"step": "AlH(CH3)2(g) → AlH(CH3)2*", "times": "5", "rev-vdW-DF2": [-1.78, 0.0, 3.7, 4.8, 4.9], "r²SCAN+rVV10": [-2.09, 0.0, 2.7, 4.1, 4.8], "optB88-vdW": [-1.72, 0.0, 3.6, 4.7, 4.9], "RPBE": [-1.06, 0.0, 4.6, 5.0, 4.9]}, {"step": "AlH(CH3)2* → Al(CH3)2* + H*", "times": "5", "rev-vdW-DF2": [-0.1, 0.06, 12.9, 13.0, 13.1], "r²SCAN+rVV10": [-0.14, 0.05, 13.0, 13.1, 13.1], "optB88-vdW": [-0.07, 0.08, 12.7, 12.8, 12.9], "RPBE": [-0.11, 0.06, 13.0, 13.1, 13.1], "bonds_at_the_saddle": "Al–H 2.54 Å", "log10_prefactor": 13.6}, {"step": "Al(CH3)2* → Al(CH3)* + CH3*", "times": "5", "rev-vdW-DF2": [0.25, 0.42, 7.2, 8.0, 8.5], "r²SCAN+rVV10": [0.08, 0.36, 7.8, 8.5, 8.9], "optB88-vdW": [0.37, 0.45, 6.8, 7.7, 8.2], "RPBE": [0.39, 0.56, 5.7, 6.7, 7.4], "bonds_at_the_saddle": "Al–C 3.01 Å", "log10_prefactor": 11.7}, {"step": "Al(CH3)* → Al* + CH3*", "values": "as above"}, {"step": "CH3* → CH3(g)", "times": "6", "rev-vdW-DF2": [1.69, 1.69, -0.5, 2.4, 4.4], "r²SCAN+rVV10": [1.69, 1.69, -0.6, 2.4, 4.4], "optB88-vdW": [1.59, 1.59, 0.5, 3.3, 5.2], "RPBE": [1.12, 1.12, 5.5, 7.4, 8.7], "log10_prefactor": 17.2}, {"step": "2 H* → H2*", "times": "5/2", "note": "Its top is the highest of several saddles.", "rev-vdW-DF2": [0.57, 0.78, 5.4, 6.9, 7.9], "r²SCAN+rVV10": [0.86, 0.87, 4.4, 6.1, 7.3], "optB88-vdW": [0.44, 0.78, 5.5, 7.0, 8.0], "RPBE": [0.36, 0.74, 5.8, 7.3, 8.3], "bonds_at_the_saddle": "H–H 1.26 Å", "log10_prefactor": 13.8}, {"step": "H2* → H2(g)", "times": "5/2", "rev-vdW-DF2": [0.04, 0.04, 11.8, 11.7, 11.6], "r²SCAN+rVV10": [0.04, 0.04, 11.8, 11.7, 11.6], "optB88-vdW": [0.05, 0.05, 11.6, 11.6, 11.5], "RPBE": [-0.01, 0.0, 12.3, 12.1, 11.9], "log10_prefactor": 12.0}]}]}, "competing_reactions": {"fastest_steps_of_each_reactant_and_ligand": {"Ni(acac)2*": [{"step": "Ni(acac)2* → Ni(acac)* + acac*", "values": "as above"}, {"step": "Ni(acac)2* + H* → Ni(acac)* + Hacac*", "note": "Its top isn't a converged saddle, but is held where a learned potential's was.", "rev-vdW-DF2": [0.13, 0.79, 2.8, 4.5, 5.7], "r²SCAN+rVV10": [0.53, 1.47, -4.4, -1.4, 0.6], "optB88-vdW": [0.3, 0.83, 2.4, 4.1, 5.4], "RPBE": [0.54, 1.06, -0.1, 2.1, 3.6], "log10_prefactor": 11.5}, {"step": "Ni(acac)2* → Ni(acac)2(g)", "rev-vdW-DF2": [1.77, 1.77, -0.8, 2.4, 4.6], "r²SCAN+rVV10": [2.35, 2.35, -6.9, -2.7, 0.3], "optB88-vdW": [2.03, 2.03, -3.6, 0.1, 2.6], "RPBE": [-0.06, 0.0, 13.0, 13.1, 13.1], "log10_prefactor": 17.9}], "AlH(CH3)2*": [{"step": "AlH(CH3)2* → Al(CH3)2* + H*", "values": "as above"}, {"step": "AlH(CH3)2* → AlH(CH3)* + CH3*", "rev-vdW-DF2": [0.28, 0.39, 8.0, 8.7, 9.2], "r²SCAN+rVV10": [0.11, 0.31, 8.8, 9.3, 9.7], "optB88-vdW": [0.39, 0.43, 7.5, 8.3, 8.8], "RPBE": [0.39, 0.53, 6.5, 7.4, 8.1], "bonds_at_the_saddle": "Al–C 2.99 Å", "log10_prefactor": 12.1}, {"step": "AlH(CH3)2* → AlH(CH3)2(g)", "rev-vdW-DF2": [1.78, 1.78, -1.3, 1.8, 4.0], "r²SCAN+rVV10": [2.09, 2.09, -4.5, -0.8, 1.7], "optB88-vdW": [1.72, 1.72, -0.7, 2.3, 4.5], "RPBE": [1.06, 1.06, 6.4, 8.2, 9.4], "log10_prefactor": 17.5}], "acac*": [{"step": "acac* → CH3C(O)CC(CH3)O* + H*", "rev-vdW-DF2": [-0.05, 0.6, 7.0, 7.9, 8.5], "r²SCAN+rVV10": [-0.19, 0.53, 7.8, 8.5, 9.1], "optB88-vdW": [0.07, 0.75, 5.4, 6.6, 7.4], "RPBE": [0.21, 0.84, 4.4, 5.8, 6.7], "bonds_at_the_saddle": "C–H 1.59 Å", "log10_prefactor": 13.2}, {"step": "acac* → CH3CCHC(CH3)O* + O*", "rev-vdW-DF2": [-0.13, 0.59, 5.8, 6.7, 7.4], "r²SCAN+rVV10": [-0.24, 0.52, 6.5, 7.3, 7.9], "optB88-vdW": [-0.11, 0.58, 5.9, 6.9, 7.5], "RPBE": [0.7, 1.25, -1.3, 0.9, 2.5], "bonds_at_the_saddle": "C–O 2.04 Å", "log10_prefactor": 11.9}], "CH3*": [{"step": "CH3* → CH2* + H*", "rev-vdW-DF2": [0.4, 0.87, 5.1, 6.5, 7.5], "r²SCAN+rVV10": [0.36, 0.89, 5.0, 6.4, 7.5], "optB88-vdW": [0.43, 0.92, 4.6, 6.1, 7.2], "RPBE": [0.53, 0.96, 4.2, 5.8, 6.9], "bonds_at_the_saddle": "C–H 1.88 Å", "log10_prefactor": 14.2}, {"step": "CH3* → CH3(g)", "values": "as above"}]}, "the_precursor_alone": {"about": "One dose and purge of the precursor on the clean face at 400 °C, in rev-vdW-DF2's simulation.", "gases_given_off_less_taken_up_per_nm2": {"H2(g)": 4.3, "CH3CCH(g)": 1.5, "Ni(acac)2(g)": -1.4, "CH3CCC(CH3)O(g)": 0.63, "C2H2(g)": 0.22}, "left_on_each_nm2": {"O*": 5.0, "C2*": 1.3}, "one_of_its_routes": "3/2 NiAl(s) + Ni(acac)2(g) → 1/2 Ni5Al3(s) + 2 CH3CCC(CH3)O(g) + H2(g) + 2 O*", "steps": [{"step": "Ni(acac)2(g) → Ni(acac)2*", "values": "as above"}, {"step": "Ni(acac)2* → Ni(acac)* + acac*", "values": "as above"}, {"step": "Ni(acac)* → Ni* + acac*", "values": "as above"}, {"step": "acac* → CH3C(O)CC(CH3)O* + H*", "times": "2", "values": "as above"}, {"step": "CH3C(O)CC(CH3)O* → CH3CCC(CH3)O* + O*", "times": "2", "rev-vdW-DF2": [-0.26, 0.65, 6.2, 7.3, 8.1], "r²SCAN+rVV10": [-0.39, 0.66, 6.2, 7.3, 8.1], "optB88-vdW": [-0.27, 0.68, 6.0, 7.1, 7.9], "RPBE": [0.07, 0.99, 2.7, 4.4, 5.6], "bonds_at_the_saddle": "C–O 1.81 Å", "log10_prefactor": 13.1}, {"step": "CH3CCC(CH3)O* → CH3CCC(CH3)O(g)", "times": "2", "rev-vdW-DF2": [2.66, 2.66, -8.1, -3.3, 0.1], "r²SCAN+rVV10": [2.99, 2.99, -11.6, -6.1, -2.3], "optB88-vdW": [2.63, 2.63, -7.7, -3.0, 0.4], "RPBE": [1.26, 1.26, 6.9, 9.1, 10.7], "log10_prefactor": 20.2}, {"step": "2 H* → H2*", "values": "as above"}, {"step": "H2* → H2(g)", "values": "as above"}, {"step": "Ni* → Ni(s)", "values": "as above"}, {"step": "5/2 NiAl(s) → 1/2 Ni5Al3(s) + Al*", "times": "3/5", "reaction_energy_eV": {"rev-vdW-DF2": 1.19, "r²SCAN+rVV10": 1.42, "optB88-vdW": 1.12, "RPBE": 1.33}}, {"step": "2/3 Ni(s) + Al* → 1/3 Ni2Al3(s)", "times": "3/2", "reaction_energy_eV": {"rev-vdW-DF2": -1.22, "r²SCAN+rVV10": -1.33, "optB88-vdW": -1.2, "RPBE": -1.33}}, {"step": "5/9 Ni2Al3(s) → 2/9 Ni5Al3(s) + Al*", "times": "9/10", "reaction_energy_eV": {"rev-vdW-DF2": 0.91, "r²SCAN+rVV10": 1.05, "optB88-vdW": 0.9, "RPBE": 1.02}}]}, "by_thermodynamics": {"about": "Each reactant's most favourable overall reaction by itself or with the film, whatever its rate, among the calculated solids and this network's gases, by rev-vdW-DF2's free energy at 300 °C.", "Ni(acac)2": {"reaction": "49/6 NiAl(s) + Ni(acac)2(g) → 11/6 Ni5Al3(s) + 4/3 Al2O3(s) + 13/2 C(s) + 7/2 CH4(g)", "electronic energy, and free energy at 200, 300 and 400 °C with each gas at 1 bar, in eV": {"rev-vdW-DF2": [-14.04, -14.95, -15.09, -15.22], "r²SCAN+rVV10": [-14.56, -15.47, -15.61, -15.74], "optB88-vdW": [-14.87, -15.79, -15.92, -16.05], "RPBE": [-11.12, -12.04, -12.17, -12.3]}, "agreement": "The functionals agree on the sign at 300 °C, where they differ by up to 3.75 eV, or 26% of its mean size."}, "AlH(CH3)2": {"reaction": "2 NiAl(s) + AlH(CH3)2(g) → Ni2Al3(s) + 1/4 C(s) + 7/4 CH4(g)", "electronic energy, and free energy at 200, 300 and 400 °C with each gas at 1 bar, in eV": {"rev-vdW-DF2": [-2.04, -1.97, -1.98, -1.99], "r²SCAN+rVV10": [-2.14, -2.07, -2.08, -2.09], "optB88-vdW": [-1.98, -1.91, -1.92, -1.93], "RPBE": [-1.93, -1.87, -1.88, -1.88]}, "agreement": "The functionals agree on the sign at 300 °C, where they differ by up to 0.20 eV, or 10% of its mean size."}}, "decomposition_in_the_gas": {"method": "Single points in Gaussian bases in our DFT code, on PBE0-D3(BJ) structures, for the single steps that a search with the learned potential OrbMol-v2 found likeliest. Saddles have transition-state theory's rates, and bonds that break without one a ceiling, from rejoining at every collision. The rates are for 10 Pa of the vapour in 100 Pa of N2, and are forward ones alone, so less is lost where the products rejoin. Surfaces, chains and routes of several steps aren't counted, and can be far faster. Against 5 measured rates of silanes' and aluminium alkyls' eliminations at high pressure, the rates were off by a mean factor of 18.1 in ωB97M-V, 19.8 in PBE0-D3(BJ) and 86.0 in r²SCAN-D4. As free-energy barriers, in ωB97M-V, 8 differences between them of over 0.2 eV (0.68 on average) were 29% off, and 100% had the right sign. So ωB97M-V missed our pass mark (tenfold, with differences under 50% off and 85% right in sign). No transition metal's rate was checked, nor the slowing at low pressure. These rates aren't in the simulation.", "Ni(acac)2": {"fastest_at_400_°C": "Ni(acac)2 → Ni(acac)(CH3) + CH3C(O)CHCO", "doubts": ["Some of these results are doubtful; see the notes after them."], "log10 of a ceiling on the calculated channels' forward rate per second at 200, 300 and 400 °C": {"ωB97M-V": [-10.2, -6.0, -3.0], "PBE0-D3(BJ)": [-9.4, -5.3, -2.4], "r²SCAN-D4": [-10.0, -4.3, -0.3], "ωB97M(2)": [-12.4, -6.2, -1.9], "CCSD(T)": [-10.5, -4.7, -0.6]}, "notes_on_the_results": {"doubts": ["The fastest channel, Ni(acac)2 → Ni(acac)(CH3) + CH3C(O)CHCO, needs a change of spin, so its real rate may be lower by many powers of ten.", "ωB97M-V's barrier of Ni(acac)2 → Ni(acac)(CH3) + CH3C(O)CHCO is 31 kJ/mol above CCSD(T)'s 192 (both electronic), so the main value is unsure."]}}, "AlH(CH3)2": {"fastest_at_400_°C": "AlH(CH3)2 → AlH(CH3) + CH3", "log10 of a ceiling on the calculated channels' forward rate per second at 200, 300 and 400 °C": {"ωB97M-V": [-20.9, -14.0, -9.5], "PBE0-D3(BJ)": [-19.9, -12.5, -7.8], "r²SCAN-D4": [-18.8, -11.5, -6.9], "ωB97M(2)": [-21.1, -13.9, -9.3], "CCSD(T)": [-20.2, -13.2, -8.7]}, "notes_on_the_results": {"doubts": ["The splitting of Al2H2(CH3)4 or Al3H3(CH3)6 isn't counted as decomposition. In ωB97M-V, under 0.1% of the formula units in 10 Pa are single AlH(CH3)2 at 100 °C, and 99.9% at 400 °C. The total lacks their reactions with each other, and the oligomers' own channels."]}}}}, "simulated_growth": {"about": "Simulated every 25 °C. Growth is the metal's atoms a nm² in the last cycle, and counts from 0.15. It's unlimited, as in chemical vapour deposition, if it's over 30 or if a dose of the precursor by itself still deposits over a quarter as much after 200 to 1,900 s of it, on the shared steps, which lack any traps or routes that this cycle's add. That deposit may then still be changing, by tenfold or more. What one reactant deposits otherwise is named at about that share, and etching is a net loss of the metal. Such rates assume an endless supply of gas. Self-limited growth needn't be saturated, since the cycle may clear the residues that stop a reactant by itself. A window is where growth is self-limited, the metal's share of the deposit is within 9 at.% of the film's, the precursor doesn't go on depositing with its residues, and no foreign solid is named. One is named only if it's favoured at the end of every dose (in unlimited growth, of the precursor's), among the elements and the incomplete set of compounds, nearly all binary, that were calculated. The face also has to hold over one atom a nm² of each of its foreign elements, even if only in whole ligands, so a solid may be favoured within a window too. Of several, the one that gains most for each of its atoms is named, though another may be more stable. Where the cycles swing, and no solid passes that test in all of them, one that passes it in over half of them is named. All four functionals put every checked deposition from a halide, a carbonyl or RuO4 too far uphill, by about half of its enthalpy's mean size, so a lack of growth, or etching, may be false even where they agree.", "doubt": "The precursor's carbon has no sink in the model's main runs, so any that stays shuts the face, and limits the growth by assumption. A lack of deposition by the precursor alone, or a window's upper end, is therefore no sign that it's stable. In the other limit, if its carbon can also become graphite with no barrier, which may be too easy, the precursor alone still stops up to 650 °C in rev-vdW-DF2. Other residues, or fragments that don't reach bare C, can still shut the face, so that is no sign of stability either. Near or below the simulated amounts of Al(CH3)* and O*, DFT's layers rebuild the face or react, so their saturation is unsure, and a real face may go on reacting.", "rev-vdW-DF2": {"outcomes": {"50 to 200 °C": "no growth of NiAl, with solid C favoured", "225 °C": "no growth of NiAl, with solid C favoured; the co-reactant by itself, from the clean face, goes on depositing its own metal", "250 to 325 °C": "the cycles deposit an excess of the co-reactant's metal, with solid C favoured; the co-reactant by itself, from the clean face, goes on depositing its own metal", "350 to 400 °C": "the cycles deposit an excess of the co-reactant's metal, off the film's composition, with solid C favoured; the co-reactant by itself, from the clean face, goes on depositing its own metal", "425 to 650 °C": "the cycles deposit an excess of the co-reactant's metal, with solid C favoured; the co-reactant by itself, from the clean face, goes on depositing its own metal"}, "°C": [100, 150, 200, 250, 300, 350, 400], "Ni in a cycle": [0, 0.015, 0.015, 0.019, 0.04, 0.18, 0.22], "Al in a cycle": [0, 0, 0.064, 1.0, 16, 160, 1100], "Ni from the precursor alone, with no sink for its carbon": [0, 0.018, 0, 0, 0, 0, 0], "Ni from the precursor alone, if its residues can form solids, and its carbon graphite, with no barrier": [0, 0.019, 0, 0, 0, 0, 0], "atoms from AlH(CH3)2 alone, in one dose after a long exposure of the clean face": [0, 0, 0.048, 1.1, 17, 170, 1100], "still_changing_in_the_last_cycle": "200 to 225, 275 to 325 and 400 °C", "C left in broken ligands by its first dose": [11, 9.0, 7.5, 5.0, 5.5, 5.7, 5.9], "at_225_°C_where_the_cycles_give_no_growth": {"left_on_each_nm2": {"Al*": 13, "Al(CH3)*": 8.5, "O*": 6.6, "CCCHCC*": 1.5}, "most_limiting_step": "The face is still slowly filling with O, of which the doses remove less than they bring."}}, "r²SCAN+rVV10": {"outcomes": {"50 to 275 °C": "no growth of NiAl, with solid C favoured", "300 °C": "no growth of NiAl, with solid C favoured; the co-reactant by itself, from the clean face, goes on depositing its own metal", "325 to 650 °C": "the cycles deposit an excess of the co-reactant's metal, with solid C favoured; the co-reactant by itself, from the clean face, goes on depositing its own metal"}, "°C": [100, 150, 200, 250, 300, 350, 400], "Ni in a cycle": [0, 0, 0, 0, 0, 0, 0], "Al in a cycle": [0, 0, 0, 0.0061, 0.28, 3.7, 36], "Ni from the precursor alone, with no sink for its carbon": [0, 0, 0, 0, 0, 0, 0], "Ni from the precursor alone, if its residues can form solids, and its carbon graphite, with no barrier": [0, 0, 0, 0, 0.027, 0, 0], "atoms from AlH(CH3)2 alone, in one dose after a long exposure of the clean face": [0, 0, 0, 0, 0.28, 3.7, 36], "still_changing_in_the_last_cycle": "250 to 275 °C", "C left in broken ligands by its first dose": [9.8, 11, 9.9, 7.3, 7.7, 7.6, 7.4], "at_300_°C_where_the_cycles_give_no_growth": {"left_on_each_nm2": {"Al*": 13, "Al(CH3)*": 8.5, "O*": 6.3, "CCCHCC*": 1.9}}}, "optB88-vdW": {"outcomes": {"50 °C": "no growth of NiAl, with solid C favoured", "75 °C": "no growth of NiAl, with solid Al2O3 favoured", "100 °C": "no growth of NiAl, with solid C favoured", "125 °C": "no growth of NiAl, with solid Al2O3 favoured", "150 to 200 °C": "no growth of NiAl, with solid C favoured", "225 to 250 °C": "no growth of NiAl, with solid C favoured; the co-reactant by itself, from the clean face, goes on depositing its own metal", "275 to 350 °C": "the cycles deposit an excess of the co-reactant's metal, with solid C favoured; the co-reactant by itself, from the clean face, goes on depositing its own metal", "375 to 600 °C": "the cycles deposit an excess of the co-reactant's metal, off the film's composition, with solid C favoured; the co-reactant by itself, from the clean face, goes on depositing its own metal", "625 to 650 °C": "the cycles deposit an excess of the co-reactant's metal, with solid C favoured; the co-reactant by itself, from the clean face, goes on depositing its own metal"}, "°C": [100, 150, 200, 250, 300, 350, 400], "Ni in a cycle": [0, 0.0065, 0.023, 0, 0.0063, 0.052, 0.37], "Al in a cycle": [0, 0, 0.098, 0.52, 8.7, 81, 500], "Ni from the precursor alone, with no sink for its carbon": [0, 0.011, 0, 0, 0, 0, 0], "Ni from the precursor alone, if its residues can form solids, and its carbon graphite, with no barrier": [0, 0.017, 0, 0, 0, 0.0084, 0], "atoms from AlH(CH3)2 alone, in one dose after a long exposure of the clean face": [0, 0, 0.061, 1.3, 17, 140, 730], "still_changing_in_the_last_cycle": "225 °C", "earlier_cycles_that_did_grow_where_the_last_doesn't,_if_ten_or_more": {"225 °C": 88, "250 °C": 27}, "where_the_layer_swings_from_cycle_to_cycle_so_that_the_last_ones'_mean_is_given": "200 °C", "C left in broken ligands by its first dose": [9.8, 9.5, 7.4, 5.0, 6.0, 6.9, 7.1], "at_250_°C_where_the_cycles_give_no_growth": {"left_on_each_nm2": {"Al*": 13, "O*": 12, "Al(CH3)*": 8.5}, "most_limiting_step": "None was found within a few cycles, but making CH3* → CH3(g) ten times faster both ways helps later. Over the last 20 of 200 more cycles the mean growth is 0.0013 with that haste, and 0.00054 without. No other step was followed so long."}}, "RPBE": {"outcomes": {"50 to 325 °C": "no growth of NiAl, with solid C favoured", "350 °C": "no growth of NiAl, with solid C favoured; the co-reactant by itself, from the clean face, goes on depositing its own metal", "375 to 650 °C": "the cycles deposit an excess of the co-reactant's metal, with solid C favoured; the co-reactant by itself, from the clean face, goes on depositing its own metal"}, "°C": [100, 150, 200, 250, 300, 350, 400], "Ni in a cycle": [0, 0, 0, 0, 0, 0, 0], "Al in a cycle": [0, 0, 0, 0, 0.022, 0.57, 5.1], "Ni from the precursor alone, with no sink for its carbon": [0, 0, 0, 0, 0, 0, 0], "Ni from the precursor alone, if its residues can form solids, and its carbon graphite, with no barrier": [0, 0, 0, 0, 0, 0, 0], "atoms from AlH(CH3)2 alone, in one dose after a long exposure of the clean face": [0, 0, 0, 0, 0.015, 0.4, 4.4], "C left in broken ligands by its first dose": [0, 0, 0, 0, 0, 0, 0], "at_350_°C_where_the_cycles_give_no_growth": {"left_on_each_nm2": {"Al*": 13, "Al(CH3)*": 6.3, "C2*": 0.83, "O*": 0.23}, "most_limiting_step": "Ni(acac)2* → Ni(acac)* + acac*, in the dose and purge of Ni(acac)2. Its barrier on the bare face is 0.38 eV. Made ten times faster both ways, it raises the growth a few cycles later from 0.00085 to 0.0081, the most of 7 tried that pile up no residue. Over the last 20 of 200 more cycles the mean growth is 0.0074 with that haste, and 0.0008 without."}}, "rev-vdW-DF2, if every adsorbate crowds every other": {"50 °C": "no growth of NiAl, with solid Al2O3 favoured", "75 to 250 °C": "no growth of NiAl, with solid C favoured", "275 °C": "no growth of NiAl, with solid Al2O3 favoured", "300 to 325 °C": "no growth of NiAl, with solid Al2O3 favoured; the co-reactant by itself, from the clean face, goes on depositing its own metal", "350 to 475 °C": "the cycles deposit an excess of the co-reactant's metal, with solid Al2O3 favoured; the co-reactant by itself, from the clean face, goes on depositing its own metal", "500 to 650 °C": "the cycles deposit an excess of the co-reactant's metal; the co-reactant by itself, from the clean face, goes on depositing its own metal"}}, "one_simulated_cycle": {"about": "Cycle 100 of rev-vdW-DF2's simulation at 350 °C, on each nm². Only the largest amounts are given.", "doses": [{"dose": "Ni(acac)2", "gases_given_off_less_taken_up": {"AlH2(acac)(g)": 0.23, "Ni(acac)2(g)": -0.18, "CH3(g)": 0.14, "Al(acac)(CH3)2(g)": 0.06, "H2(g)": 0.031, "C2H2(g)": 0.023, "CH3CCC(CH3)O(g)": 0.023}, "left_after_its_purge": {"Al*": 13, "Al(CH3)*": 6.8, "O*": 6.8, "CCCHCC*": 0.98}, "change_in_solids": {"Al(s)": -0.3, "NiAl3(s)": 0.15}}, {"dose": "AlH(CH3)2", "gases_given_off_less_taken_up": {"H2(g)": 270, "AlH(CH3)2(g)": -160, "CH3(g)": 130, "C2H2(g)": 86, "Al(CH3)3(g)": 3.3, "CH3CCH(g)": 2.7, "CH4(g)": 1.7}, "left_after_its_purge": {"Al*": 13, "Al(CH3)*": 7.3, "O*": 6.8, "CCCHCC*": 0.95}, "change_in_solids": {"Al(s)": 160}}], "atoms_still_piling_up_in_each_cycle": {"O": 0.013}}, "simulated_window_up_to_400_°C": {"rev-vdW-DF2": "none", "r²SCAN+rVV10": "none", "optB88-vdW": "none", "RPBE": "none", "agreement": "No functional has one.", "rev-vdW-DF2, if every adsorbate crowds every other": "none"}}